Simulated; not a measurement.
{"formula": "HfZr3C2Sb2", "space_group": "P3m1", "property": "Bader charges", "method": {"name": "r²SCAN, with Bader's analysis of the density", "program": "our DFT code", "known_error": "In our tests on over 100 crystals, our DFT code's and VASP's mean charges of an element differed by 0.01 e in the median, and by about 0.3 e at most, in perchlorates, where our DFT code's match a calculation with all the electrons."}, "notes": ["A Bader charge is not an oxidation state: in a salt it's usually smaller, and in an alloy it also counts how the atoms share the space.", "Our own script averages the atoms' charges, and gives any maximum of the density on a bond between two like atoms of a non-metal or metalloid to those atoms.", "Electrons between the atoms, as in an electride, count as an atom's unless the density has a maximum there.", "The values leave out spin–orbit coupling."], "values": {"mean_charges_e": {"Hf": 1.72, "Zr": 1.64, "C": -2.23, "Sb": -1.1}, "mean_basin_volumes_Å3": {"Hf": 13.5, "Zr": 13.8, "C": 15.3, "Sb": 28.6}}, "structure": {"cell": {"a": 3.449, "c": 13.873}, "sites": [["Hf", "1a", 0, 0, 0], ["Zr", "1a", 0, 0, 0.3234], ["Zr", "1b", "1/3", "2/3", 0.4995], ["Zr", "1b", "1/3", "2/3", 0.8262], ["C", "1c", "2/3", "1/3", 0.4113], ["C", "1c", "2/3", "1/3", 0.9166], ["Sb", "1a", 0, 0, 0.6629], ["Sb", "1b", "1/3", "2/3", 0.1603]], "relaxed_in": "r²SCAN", "starting_structure": "a calculated one from the Open Quantum Materials Database"}, "ground_state": {"method": "r²SCAN", "program": "our DFT code", "energy_above_hull_meV_per_atom": 47, "magnetic_order": "none"}, "run_times": {"this_property": ["Our DFT code, r²SCAN single point with Bader charges (8 atoms, 784 k-points): 48 s on 4 vCPUs (AMD EPYC)."]}}